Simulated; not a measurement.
{"formula": "C8H7NS", "space_group": "P2_1", "property": "spin–orbit splittings at the band edges", "method": {"name": "r²SCAN with spin–orbit coupling", "program": "dft", "known_error": "In our tests on 11 semiconductors with no atom heavier than tellurium, r²SCAN's split-off energies were typically 5% under the measured ones (in Carrier and Wei, arXiv:cond-mat/0403409), while its gaps are usually too narrow, and its spin splittings have had only one test against measurement (Sakano et al., arXiv:1205.3005)."}, "notes": ["The bands, and so the gap, were made self-consistent with spin–orbit coupling, with no atom moved.", "Coordinates of k are in the reciprocal axes of the conventional cell.", "The remaining notes are on the crystal's structure and ground state.", "In a crystal of molecules, the gap in r²SCAN+rVV10 was typically 35 to 45% narrower than by G₀W₀ in our tests."], "structure": {"cell": {"a": 5.9, "b": 7.249, "c": 8.401, "beta": 97.09}, "sites": [["C", "2a", 0.0418, 0, 0.0034], ["C", "2a", 0.0869, 0.9372, 0.2977], ["C", "2a", 0.1177, 0.988, 0.8537], ["C", "2a", 0.1722, 0.9265, 0.1384], ["C", "2a", 0.3259, 0.9038, 0.8381], ["C", "2a", 0.3804, 0.8414, 0.1219], ["C", "2a", 0.4571, 0.8303, 0.9722], ["C", "2a", 0.4558, 0.1068, 0.4501], ["H", "2a", 0.0132, 0.042, 0.7487], ["H", "2a", 0.0986, 0.45, 0.7119], ["H", "2a", 0.1203, 0.5656, 0.984], ["H", "2a", 0.1423, 0.8222, 0.3763], ["H", "2a", 0.3858, 0.8947, 0.7215], ["H", "2a", 0.3822, 0.2625, 0.04], ["H", "2a", 0.4801, 0.7803, 0.2259], ["N", "2a", 0.3491, 0.5804, 0.5184], ["S", "2a", 0.1774, 0.1511, 0.4102]], "relaxed_in": "r²SCAN+rVV10", "starting_structure": "a measured one from the Crystallography Open Database"}, "values": {"r²SCAN_gap_without_the_coupling_eV": 3.65, "r²SCAN_gap_with_the_coupling_eV": 3.65, "valence_top_at": "zone-boundary point k = (0.5, 0, 0)", "conduction_bottom_at": "Γ", "valence_spin_splitting_meV": 0, "valence_spin_splitting_coefficient_α_eV_Å": "under 0.05", "conduction_spin_splitting_meV": 0, "conduction_spin_splitting_coefficient_α_eV_Å": "under 0.05"}, "ground_state": {"method": "r²SCAN+rVV10", "program": "dft", "energy_above_hull_meV_per_atom": 234, "magnetic_order": "none"}, "notes_on_the_results": {"notes": ["Without the coupling, neither edge is a threefold level that lies clear of the other bands, so no split-off energy is given.", "Spins at the valence edge: the band's two branches lie within 1 meV of each other. Near the zone-boundary point k = (0.5, 0, 0) they have no splitting that is linear in k, or one with a coefficient under 0.05 eV Å. The fit gives about 0.025, which is too small to be resolved here.", "Spins at the conduction edge: the band's two branches lie within 1 meV of each other. Near Γ they have no splitting that is linear in k, or one with a coefficient under 0.05 eV Å.", "The remaining notes are on the crystal's structure and ground state.", "Its volume ends 6% smaller than in the measured structure from which it began. The calculation leaves out thermal and zero-point expansion."]}, "run_times": {"this_property": ["r²SCAN single point (34 atoms, 24 k-points): 17 s on 4 vCPUs (AMD EPYC).", "r²SCAN single point (34 atoms, 120 k-points): 12 s on 16 vCPUs (AMD EPYC).", "r²SCAN single point with band energies, 3 runs (34 atoms, 24 k-points): from 7 s (bands at 21 k-points) to 18 s (bands at 75 k-points) on 16 vCPUs (AMD EPYC), summing to 33 s.", "r²SCAN+SOC single point with band energies (34 atoms, 24 k-points, with a search for the band edges over many further k-points): 65 s on 16 vCPUs (Intel Xeon).", "Together these used 30 vCPU-minutes."]}}